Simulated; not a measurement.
{"title": "A matched pair for the selective deposition of Co: CoCp₂, with no inhibitor, on Co(0001) and on SiO₂", "precursor": "CoCp₂ [bis(cyclopentadienyl)cobalt]", "co-reactant": "H₂ [hydrogen]", "series": ["Selective deposition: CoCp₂ [bis(cyclopentadienyl)cobalt], with no inhibitor, on two surfaces. The first is each member in turn, and the second is amorphous SiO₂ with 4.1 OH per nm²", "Selective deposition: each precursor, with no inhibitor, on two surfaces. The first is bare Co(0001), and the second is amorphous SiO₂ with 4.1 OH per nm²"], "method": "Plane-wave PAW DFT, on periodic slabs. Learned potentials quenched any glass and proposed the poses and paths, and r²SCAN+rVV10 refined the lowest, so it gives the structures, bond lengths and charges. The other functionals' energies are single points on those structures, with hybrids only where the slab has a gap. A lower pose or path may exist, and only a few sorts of first reaction were searched.", "known_errors": "Such calculations failed our test of whether they predict a measured selectivity. A kinetic rule, which we fixed beforehand, turned their energies into a call of growth on one surface, on the other, or with no selectivity. It was right for 22 of 50 published cases (44%), where always saying “no selectivity” is right for 25. Of the 25 selective cases it got 6 and had 3 backwards, and it called 9 of the other 25 selective. Where all the functionals agreed it was right for 19 of 38. On 24 further cases it got 11, as does that same guess. This tests the slabs, the energies and that rule together, and says nothing of any one energy's accuracy. The simpler comparisons of rates that are given here weren't tested themselves, and neither they nor the methods' agreement should be read as a forecast of whether or where a film grows. Each surface is one small, ideal patch, which is taken to stay as it is. A rate is that of the most reactive site that was found, however scarce, so a face with few such sites can seem as reactive as one with many. Steps, grain boundaries, dirt, later reactions, the precursor's decomposition in the gas and the growth of nuclei are left out, so a ratio of first steps' rates isn't a film's selectivity. This method's transition states missed our check against measurements: r²SCAN+rVV10 put 18 of 19, mostly of small molecules on silicon and metals, lower against the gas than experiments do, and was off by 0.38 eV on average (76% of their mean size, or 3.7 decades in a rate at 250 °C), and rev-vdW-DF2 by 0.30 eV (59%). A second check judged r²SCAN+rVV10's mean errors by pass marks that we fixed beforehand. Its measurements are mostly of small molecules, and its desorptions mostly of weakly bound ones, near 200 K. The 55 free-energy barriers to desorption from metals were 22% off, mostly too high, which passes, but is no better than guessing one value for all (rev-vdW-DF2 was 30% off, mostly too low, and misses). Without Au and Ag r²SCAN+rVV10's error is 32%, which would miss. The 31 on bare oxides and graphite were 18% off, which passes (rev-vdW-DF2 was 29% off, and misses). The 20 prefactors of desorption were 1.5 decades off, mostly too high, which only just passes, but is no better than guessing one value for all. The 16 free-energy barriers to a first reaction on metals were 26% off, mostly too low, which misses (rev-vdW-DF2 was 26% off, mostly too low, and misses). The 14 free-energy barriers to a layer's decomposition on metals were 51% off, mostly too high, which misses, and is no better than guessing one value for all (rev-vdW-DF2 was 50% off, and misses). The worst was four times too high, in a perfect layer that left its fragments no free site, and 3 more layers gave no value. The 10 chances that a precursor reacts at a collision were 4.2 decades off, too high in 8, which misses, and is no better than guessing one value for all (rev-vdW-DF2 was 4.0 decades off, too high in 8, and misses). About half of those references are our estimates from the dose that saturates a face, whereas the calculation is for its best site. The 12 chances that H₂ or CH₄ reacts at a collision with a metal were 1.6 decades off, too high in 12, which passes (rev-vdW-DF2 was 1.0 decades off, too high in 10, and passes). The 43 full layers' densities were 27% off, which misses. On metals the outcome was right for 42 of 43 molecules that react on heating, and 18 of 27 that leave whole, which misses. Another 5 of its slowest cases hadn't ended. No rate was checked for a precursor of Mo, Ru or Hf, on a native oxide, or for any precursor on a layer. The SiO₂ slab isn't in its lowest form. The values here count from the slab as it was prepared, unless they say otherwise.", "definitions": "Energies are electronic ones, in eV, with no zero-point term. A binding energy, a top and a reaction energy count from the surface and the molecule apart, and are negative where they lie lower. A reaction's top is its highest saddle, or what stands in for one, and its products may lie higher still. Its barrier is that top above the whole molecule's bound state, as it's given. No barrier was searched between that state and the gas or a path's start, so the desorption barrier is taken as the binding's size. A reaction's values are those of the site where its path was followed, and its product may lie lower at another. A table of the fastest reaction's rates takes each method's own fastest at each temperature. A star marks what is bound to the surface, and ·H a molecule or ligand that has taken up a hydrogen.", "rates": {"about": "Rates are by transition-state theory, from each named method's energies on r²SCAN+rVV10's structures, with a value for each temperature. The spread is the range of the methods' logarithms. rev-vdW-DF2 and optB88-vdW are close kin, so their agreement shows little. Gases are ideal, with their translation, rigid rotation, symmetry number and spin. Calculated vibrations are r²SCAN+rVV10's harmonic ones, of the whole molecule and of the surface's light atoms that it engages. A small imaginary one counts as real, and any under 50 cm⁻¹ is raised to that. Estimated vibrations come from a rule of ours, which turns a gas's rigid motions into soft vibrations and is fitted to calculated ones, so their prefactors are only typical ones. On 919 calculated states, most of them outside that fit, it misses the free energy's thermal part by 12% on average (about 13-fold in a rate at 280 °C), and by far more with bulky ligands, so it's shifted to match a like calculated state where there is one. Where H₂ meets a precursor's fragment, the estimate for a top or an added product is instead the median of the like calculated ones, which misses those by 7% on average. Every site is taken to cover 0.2 nm², to match the calculated one, to ignore its neighbours and to trap each molecule that strikes it while it's empty. Desorption follows from that by detailed balance. “At once” marks a constant over kT/h, about 10¹³ s⁻¹, where this theory fails and no spread is given. A reaction's rate is how fast an unreacted site is converted for good, if that were its only reaction. A product can fall back until its by-product leaves, or until a further step uses it up, which is assumed to take a second. Only the time that a site spends unreacted is counted, so a rate can exceed that step's. An H atom that splits off an arriving molecule on a metal is assumed not to return. The rate includes the wait for a molecule, so it can't exceed the collisions, and methods that all reach that limit may still differ on the barrier. Tunnelling, other conformers and a weakly bound molecule's free gliding are left out, so the spread isn't the whole error. These are single steps on an ideal face, and not rates of growth.", "celsius": [150, 250, 350], "pressures_Pa": {"precursor": 10, "co-reactant": 100}}, "surfaces": {"Co(0001)": {"is": "bare Co(0001)", "work_function_eV": {"r²SCAN+rVV10": 5.11}}, "SiO₂": {"is": "amorphous SiO₂ with 4.1 OH per nm²", "note": "This is one patch of 1.5 nm² of one glass, whose sites differ from each other and from other patches'. It has strained small rings, and hollows about 5 Å deep.", "slab's_band_edges_from_the_vacuum_eV": {"r²SCAN+rVV10": {"highest_filled": -8.15, "lowest_empty": -1.93}, "HSE06-D3(BJ)": {"highest_filled": -9.09, "lowest_empty": -1.75}}}}, "precursor_on_the_clean_surfaces": {"Co(0001)": {"cell": "0.84 nm², 64 atoms before the gas, 3×3 k-points and 510 eV", "doubts": ["Some of these results are doubtful; see the notes after them."], "whole_molecule": {"shortest_distances_Å": {"its Co to the face's Co": 2.2, "its C to the face's Co": 2.12}, "its_most_stretched_bond": "Co–C, by 62%", "bader_charge_of_the_bound_molecule_e": -0.74, "binding_energy_eV": {"r²SCAN+rVV10": -1.87, "rev-vdW-DF2": -1.42, "optB88-vdW": -1.39, "spread": "0.48 eV (26%)"}, "vibrations": "calculated", "desorption": {"log10_prefactor_per_second_at_250_C": 18.2, "log10_rate_constant_per_second": {"r²SCAN+rVV10": [-4.5, -0.1, 2.8], "rev-vdW-DF2": [0.9, 4.2, 6.4], "optB88-vdW": [1.3, 4.5, 6.7], "spread": [5.8, 4.6, 3.9]}}}, "fastest_reaction_by_r²SCAN+rVV10_at_250_C": {"equation": "CoCp₂ → Co(C₅H₅)* + C₅H₅*", "doubts": ["Some of these results are doubtful; see the notes after them."], "sort": "scission of its Co–C₅H₅ bond", "lengths_at_its_top_Å": {"Co–C, parting": 2.1}, "bader_charge_of_the_gas's_atoms_at_its_end_e": -0.61, "barrier_eV": {"r²SCAN+rVV10": 0.69, "rev-vdW-DF2": 0.56, "optB88-vdW": 0.55, "spread": "0.14 eV (20%)"}, "vibrations": "calculated and estimated", "notes_on_the_results": {"doubts": ["A constrained structure stands in for its transition state, so its rate is rough.", "On its path the molecule comes near its periodic image, so the values include that contact."]}}, "other_reactions": [{"equation": "CoCp₂ → C₁₀H₉Co* + H*, by C–H scission"}], "notes_on_the_results": {"doubts": ["The bound molecule comes within 2.1 Å of its periodic image, so its energy includes that contact.", "The bound molecule has a bond far longer than in the gas (Co–C, by 62%), so it's only loosely called whole. Its binding, and the barriers that count from it, are those of a molecule that has already opened or partly come apart."]}}}, "co_reactant_on_the_clean_surface": {"Co(0001)": {"cell": "0.84 nm², 64 atoms before the gas, 3×3 k-points and 510 eV", "whole_molecule": {"shortest_distances_Å": {"its H to the face's Co": 1.62}, "its_most_stretched_bond": "H–H, by 18%", "bader_charge_of_the_bound_molecule_e": -0.08, "binding_energy_eV": {"r²SCAN+rVV10": -0.34, "rev-vdW-DF2": -0.27, "optB88-vdW": -0.21, "spread": "0.13 eV (38%)"}, "vibrations": "calculated", "desorption": {"log10_prefactor_per_second_at_250_C": 14.1, "log10_rate_constant_per_second": {"r²SCAN+rVV10": [10.8, 11.4], "rev-vdW-DF2": [11.6, 12.1, 12.4], "optB88-vdW": [12.4, 12.7, 12.9]}}}, "fastest_reaction_by_r²SCAN+rVV10_at_250_C": {"equation": "H₂ → H* + H*", "doubts": ["Some of these results are doubtful; see the notes after them."], "sort": "scission of its H–H bond", "lengths_at_its_top_Å": {"H–H, parting": 1.14}, "bader_charge_of_the_gas's_atoms_at_its_end_e": -0.71, "barrier_eV": {"r²SCAN+rVV10": 0.06, "rev-vdW-DF2": 0.06, "optB88-vdW": 0.09, "spread": "0.03 eV"}, "top_eV": {"r²SCAN+rVV10": -0.27, "rev-vdW-DF2": -0.21, "optB88-vdW": -0.11, "spread": "0.16 eV (59%)"}, "reaction_energy_eV": {"r²SCAN+rVV10": -1.28, "rev-vdW-DF2": -0.98, "optB88-vdW": -0.89, "spread": "0.39 eV (30%)"}, "vibrations": "calculated", "notes_on_the_results": {"doubts": ["By r²SCAN+rVV10 at 250 °C its H could return within a second, so its rate holds only if that H is carried off."]}}, "log10_rate_of_the_fastest_reaction_per_site_per_second": {"r²SCAN+rVV10": [6.3, 6.2, 6.2], "rev-vdW-DF2": [6.2, 6.2, 6.1], "optB88-vdW": [6.1, 6.0, 5.9], "spread": [0.2, 0.2, 0.3]}}}, "comparison": {"about": "These are calculated steps on ideal slabs, and no forecast of whether or where a film grows, even where the methods agree. A rule that we built on such steps called 22 of 50 published cases of selective deposition rightly (44%), where always saying “no selectivity” gets 25. What follows comes from the same states as the rates above. The precursor's uptake is how often an empty site gains it for at least a second. Where the bound molecule stays that long, every collision is assumed to count, less any that a calculated saddle before that state turns back. Otherwise it's the collisions times the chance of its likeliest reaction that leaves its central atom there. It has a range where a product can fall back or carry that atom off, or where the whole molecule, if it ignored its neighbours, would fill most sites but leaves within a second, as the further step that uses that state up takes a second or no time. Where r²SCAN+rVV10 has a by-product leave within that second, its calculated exit is the further step, and gives no range.", "log10_of_the_precursor's_uptake_on_Co(0001)_over_that_on_SiO₂": {"r²SCAN+rVV10": [5.8, 5.3, 5.2], "rev-vdW-DF2": [11.5, 9.1, 7.5], "optB88-vdW": [7.1, 5.6, 4.6], "spread": [5.7, 3.8, 2.9]}, "at_250_C": "By r²SCAN+rVV10, on Co(0001) the precursor binds by 1.9 eV and stays, and is assumed to be taken up at every collision, which is an upper limit, as any barrier on its way in is left out. On Co(0001) its bound state already has a bond far longer than in the gas, and so is partly reacted. On SiO₂ the precursor is taken up by reacting (O–H* + CoCp₂ → O–Co(C₅H₅)* + CpH), at about 10^-1 s⁻¹. Its calculated uptake is at least tenfold faster on Co(0001) by all 3 methods."}, "run_times": {"about": "Measured hours of all the calculations that this pair draws on, most of which other records share. A card is a GPU.", "programs": ["dft", "dft", "PET-MAD-S 1.6.0", "PET-OMat-S 1.0.0", "simple-dftd3 1.7"], "r²SCAN+rVV10": {"core_hours": 1074.75}, "rev-vdW-DF2": {"core_hours": 31.78}, "optB88-vdW": {"core_hours": 22.34}, "HSE06-D3(BJ)": {"core_hours": 49.64}, "ωB97M-V": {"core_hours": 105.04}, "searches, and other runs": {"core_hours": 188.93, "card_hours": 0.09}}}